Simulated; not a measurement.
{"what": "The least recoil energy that knocks Mo off a surface, as in sputtering and in the ion step of plasma atomic layer etching", "surface": "a monolayer of MoS₂, then modified (S replaced by F: 2 in the cell, or 1.4 per nm²)", "kick": "It's given to the Mo atom, along the outward normal.", "series": "Other records change the material, its ending, the modifier, its coverage, the kicked atoms or the angle.", "method": "Born–Oppenheimer molecular dynamics in plane-wave PAW DFT, with r²SCAN in VASP, a cutoff of 400 eV and no dipole correction. It has Γ alone, Gaussian smearing of 0.08 eV, whose free energy it follows, and the PAW files F, Mo and S.", "search": "The kicked atoms are given one common velocity, and the rest start still, at 0 K. Velocity Verlet moves them on VASP's forces, with no thermostat and a time step that keeps each move under about 0.1 Å. As bonds stretch, the electrons are solved again from spin-polarised starts, and a lower state is taken. A trial near the threshold then goes back to about where that state became the lower. The energy that it still gains is added to the outward motion of the kicked atoms and their ligands. A trial ends once the leading atom has turned back, or has come clear, with whatever it carries, by 2.5 Å more than the covalent radii's sum and at least 4 Å, or by 0.8 Å less once it's over the whole slab and pulled by under 0.2 eV/Å. One that does neither in 1.6 ps or 700 steps, or that nears the slab's next image, counts as not leaving. One that is clear counts as leaving if it has energy to spare. That is its kinetic energy along the normal, less the binding that remains and the numerical drift of the total energy, of which a hot molecule, or one with atoms that weren't kicked, is charged only its rise's share. The binding comes from the slab and the fragment calculated apart, each neutral and as it stands. Kicks are tried until one that takes it off and one that doesn't lie within 6%. That assumes that a stronger kick never does less, which can fail where the atom runs into others or can take them with it. Where that seemed likely, a weaker kick was tried too.", "limits": "This is one site and one direction, and counts only the first flight. What leaves is taken to be neutral, and the electrons stay in their lowest state that was found. Their total spin is free to change, which a real flight may be too quick for, and would then cost more. There are no vibrations, which would spread the threshold, and no spin–orbit coupling, which would lower it for a heavy open-shell atom. It isn't the ion energy at which sputtering begins, since an ion passes on only part of its energy, and that has to be turned outwards.", "check_against_measurements": "Three thresholds in r²SCAN were checked against electron-beam damage. A threshold's largest part is the energy to free an atom, which was checked by 24 elements' cohesive energies, without zero-point or spin–orbit terms. In r²SCAN those are a mean of 0.36 eV (6%) off, and the differences between elements 0.51 eV (25%), of which 94% have the right sign. The three thresholds meet the marks that were set beforehand, and those differences miss theirs, of 20%. Neither check has a surface of this sort, so it's unchecked.", "slab": "Mo₁₆F₂S₃₀, over 140 Å². The sheet has the bulk crystal's lattice, and hangs free. The modified layer is the lowest, in r²SCAN+rVV10 in our DFT code, of those that learned potentials proposed after 9,217 trial structures. A plasma leaves a layer that is less ordered, and often thicker. Its lattice is r²SCAN+rVV10's, from our DFT code. Its free atoms were relaxed in r²SCAN in VASP, to a largest force of 0.04 eV/Å.", "threshold_in_r²SCAN": {"eV": 17.1, "between_eV": [16.67, 17.59], "found": "as the middle of those two kicks, to within 2.7%", "the_Mo_leaves_just_above_it_as": "Mo", "ratio_to_the_frozen_removal_energy": 1.46}, "the_kicked_atoms": {"about": "In r²SCAN, before the kick. Bonds are judged by distance, up to 1.25 times the covalent radii's sum, but none is counted between a compound's cations, and only one for an H on a non-metal. Bader's charges scatter by about 0.1 e between like atoms.", "kicked_mass_Da": 96.0, "depth_of_the_Mo_under_the_highest_atom_Å": 1.58, "bonds_to_the_rest_Å": {"Mo–S": [2.38, 2.4, 2.4, 2.4, 2.42], "Mo–F": [2.16]}, "in_the_way": "Going straight, a kicked Mo would pass 1.82 Å from S 34. They're 2.39 Å apart at rest, and their covalent radii sum to 2.59. So it probably has to squeeze past, and the threshold may not be a measure of its bonds alone.", "Bader_charges_e": {"the_kicked_Mo": 1.21, "mean_of_the_atoms_that_hold_it": {"F": -0.69, "S": -0.56}}, "the_slab's_gap_on_these_k_points_eV": 0.64}, "frozen_removal_energy": {"about": "The energy to take the kicked atoms far away with every atom frozen, theirs and the slab's, as single points on the r²SCAN structure. The slab and the free atoms are each neutral, and each the lowest that a few starting spins led to. The other methods start from r²SCAN's electronic states, and only rVV10 has long-range dispersion. Nothing relaxes, so it's more than a desorption energy.", "eV": {"r²SCAN": 11.69, "r²SCAN+rVV10": 12.03, "PBEsol": 13.34, "RPBE": 11.17, "HSE06": 11.68}, "the_methods": "agree that it costs energy", "spread_eV": 2.16, "spread_%_of_r²SCAN's": 18.5, "moments_in_r²SCAN_μB": {"free Mo": 6, "the slab that is left": 4.0}}, "trials_in_r²SCAN": [{"kick_eV": 16.67, "outcome": "the Mo turned back", "after_fs": 500, "steps_calculated": 163, "highest_rise_Å": 5.9, "gained_by_changes_of_spin_state_eV": 0.1, "drift_of_the_total_energy_%_of_the_kick": -0.6}, {"kick_eV": 17.59, "outcome": "Mo leaves", "after_fs": 272, "steps_calculated": 95, "highest_rise_Å": 5.92, "kinetic_energy_along_the_normal_eV": 0.33, "binding_that_remains_eV": 0.19, "spare_eV": 0.15, "gained_by_changes_of_spin_state_eV": 0.07, "drift_of_the_total_energy_%_of_the_kick": -0.1}, {"kick_eV": 18.23, "outcome": "Mo leaves", "after_fs": 262, "steps_calculated": 93, "highest_rise_Å": 6.13, "kinetic_energy_along_the_normal_eV": 0.54, "binding_that_remains_eV": 0.19, "spare_eV": 0.36, "gained_by_changes_of_spin_state_eV": 0.07, "drift_of_the_total_energy_%_of_the_kick": -0.1}, {"kick_eV": 19.75, "outcome": "Mo leaves", "after_fs": 214, "steps_calculated": 80, "highest_rise_Å": 6.14, "kinetic_energy_along_the_normal_eV": 1.09, "binding_that_remains_eV": 0.13, "spare_eV": 1.05, "gained_by_changes_of_spin_state_eV": 0.08, "drift_of_the_total_energy_%_of_the_kick": -0.4}, {"kick_eV": 20.84, "outcome": "Mo leaves", "after_fs": 197, "steps_calculated": 77, "highest_rise_Å": 6.32, "kinetic_energy_along_the_normal_eV": 1.7, "binding_that_remains_eV": 0.16, "spare_eV": 1.64, "gained_by_changes_of_spin_state_eV": 0.08, "drift_of_the_total_energy_%_of_the_kick": -0.5}], "the_slowest_flight_that_left": {"about": "In r²SCAN, after the kick of 17.59 eV. The rise, the kinetic energy and the pull are along the normal, for the centre of mass of the kicked atoms with any ligands that hung on them, less any that have broken away. Their moment is that within the PAW spheres, which hold only part of it.", "columns": ["fs", "rise_Å", "kinetic_energy_eV", "the_cell's_potential_energy_eV", "pull_back_eV_per_Å", "moment_μB"], "rows": [[9.12, 0.52, 14.07, 3.29, 12.31, 0.0], [20.53, 1.05, 8.14, 6.04, 7.55, 1.62], [34.86, 1.58, 6.25, 6.77, 1.1, 2.78], [47.66, 2.03, 5.93, 9.28, 0.6, 3.34], [63.47, 2.57, 5.5, 10.47, 1.09, 3.57], [77.3, 3.01, 4.81, 10.18, 2.02, 3.55], [95.71, 3.55, 3.46, 10.49, 2.96, 3.45], [115.32, 4.01, 2.15, 12.62, 2.14, 3.75], [144.74, 4.55, 1.27, 13.42, 1.71, 4.25], [180.7, 5.03, 0.68, 14.09, 0.62, 4.48], [226.47, 5.52, 0.46, 12.19, 0.43, 4.5]], "hardest_pull_eV_per_Å": 13.34, "at_a_rise_of_Å": 0.7, "as_Mo_comes_clear": {"angle_from_the_normal_deg": 30, "kinetic_energy_of_its_sideways_motion_eV": 0.11, "kinetic_energy_of_the_slab_eV": 3.7, "largest_move_of_an_atom_of_the_slab_Å": 0.73}}, "least_energy_of_a_particle_that_could_give_the_kick": {"about": "By the kinematics of one elastic head-on collision, from the r²SCAN threshold. They hold only for one direct hit from behind the atom, as by an electron that has crossed a thin foil, and aren't thresholds for a plasma's ions.", "an_ion_eV": {"He": 111.0, "Ne": 29.8, "Ar": 20.6, "Kr": 17.2, "Xe": 17.6}, "an_electron_keV": 502.0}, "tests_of_the_method": {"The frozen removal energy in r²SCAN on a shifted 2×2 mesh": {"eV": 11.57, "difference_eV": -0.13, "difference_%": -1.1}}, "structure": {"about": "In Å, with atoms counted from 0.", "cell": [[12.693, 0.0, 0.0], [-6.346, 10.992, 0.0], [0.0, 0.0, 17.1]], "symbols": ["S", "S", "S", "S", "S", "S", "S", "S", "S", "S", "S", "S", "S", "S", "S", "S", "Mo", "Mo", "Mo", "Mo", "Mo", "Mo", "Mo", "Mo", "Mo", "Mo", "Mo", "Mo", "Mo", "Mo", "Mo", "Mo", "S", "S", "S", "S", "S", "S", "S", "S", "S", "S", "S", "S", "S", "F", "S", "F"], "positions": [[1.585, 0.908, 2.034], [0.011, 3.634, 2.015], [-1.586, 6.284, 1.872], [-3.134, 9.191, 2.006], [4.76, 0.897, 2.023], [3.18, 3.669, 2.014], [1.597, 6.41, 1.956], [-0.038, 9.191, 2.006], [7.935, 0.908, 2.034], [6.34, 3.669, 2.015], [4.76, 6.447, 2.02], [3.154, 9.214, 2.038], [11.106, 0.92, 2.049], [9.509, 3.634, 2.016], [7.923, 6.41, 1.957], [6.366, 9.213, 2.037], [0.007, 1.834, 3.602], [-1.586, 4.561, 3.549], [-3.065, 7.277, 3.396], [-4.723, 10.092, 3.585], [3.182, 1.838, 3.584], [1.581, 4.593, 3.552], [-0.108, 7.277, 3.396], [-1.586, 10.12, 3.589], [6.338, 1.838, 3.585], [4.76, 4.602, 3.571], [3.15, 7.364, 3.561], [1.55, 10.092, 3.586], [9.513, 1.834, 3.603], [7.939, 4.592, 3.553], [6.37, 7.364, 3.562], [4.76, 10.094, 3.612], [1.609, 0.915, 5.147], [1.481, 6.492, 5.045], [7.911, 0.916, 5.148], [11.107, 0.934, 5.166], [4.76, 0.916, 5.154], [3.131, 9.17, 5.14], [3.167, 3.698, 5.125], [0.005, 3.69, 5.132], [6.389, 9.17, 5.14], [-6.34, 3.698, 5.126], [4.76, 6.449, 5.113], [-1.586, 6.474, 5.09], [-3.177, 3.69, 5.132], [-3.159, 9.389, 4.894], [8.039, 6.492, 5.045], [-0.015, 9.392, 4.895]], "held_atoms": [], "kicked_atoms": [27], "direction_of_the_kick": [0, 0, 1], "moves_of_over_0.2_Å_by_the_end_of_the_trial_at_17.59_eV": {"S 0": [0.05, 0.02, 0.55], "S 1": [0.02, -0.1, 0.51], "S 2": [-0.17, 0.01, 0.6], "S 3": [-0.33, -0.14, 0.34], "S 4": [-0.04, 0.0, 0.36], "S 5": [-0.04, -0.07, 0.56], "S 6": [-0.17, -0.04, 0.37], "S 7": [0.1, 0.05, 0.42], "S 8": [0.03, -0.15, 0.48], "S 9": [0.06, 0.09, 0.46], "S 10": [0.16, -0.14, 0.32], "S 12": [0.02, 0.06, 0.26], "S 13": [-0.02, 0.16, 0.43], "S 14": [0.03, -0.02, 0.65], "S 15": [0.15, -0.09, 0.31], "Mo 16": [0.0, -0.06, 0.47], "Mo 17": [0.05, -0.07, 0.5], "Mo 18": [-0.19, 0.08, 0.69], "Mo 19": [-0.07, 0.03, 0.5], "Mo 20": [0.0, -0.03, 0.57], "Mo 21": [-0.03, -0.02, 0.5], "Mo 22": [-0.07, 0.06, 0.46], "Mo 23": [-0.14, -0.16, 0.16], "Mo 24": [0.1, 0.06, 0.37], "Mo 25": [-0.01, -0.01, 0.44], "Mo 27": [0.37, 0.38, 5.92], "Mo 28": [-0.07, 0.02, 0.25], "Mo 29": [0.03, 0.07, 0.59], "Mo 30": [0.03, -0.02, 0.47], "S 32": [-0.02, -0.01, 0.61], "S 33": [0.13, 0.15, 0.19], "S 34": [-0.06, 0.13, 0.34], "S 35": [-0.14, -0.15, 0.15], "S 36": [0.17, -0.18, 0.21], "S 38": [-0.01, 0.04, 0.52], "S 39": [0.02, -0.07, 0.54], "S 40": [-0.18, 0.06, 0.34], "S 41": [-0.03, -0.03, 0.43], "S 42": [-0.14, 0.09, 0.28], "S 43": [-0.05, -0.09, 0.51], "S 44": [0.06, -0.15, 0.43], "F 45": [-0.01, -0.07, 0.39], "S 46": [-0.12, 0.05, 0.72], "F 47": [0.02, -0.25, 0.12]}}, "run_times": ["r²SCAN relaxation in VASP (48 atoms): 543 s on 16 vCPUs (Intel Xeon).", "single point in VASP (r²SCAN), 8 runs (47 to 48 atoms): 66 to 1,542 s each on 16 vCPUs (AMD EPYC, Intel Xeon).", "single points of a free atom or molecule in VASP, in several spin states (r²SCAN) (1 atoms): 260 s on 16 vCPUs (AMD EPYC).", "a leg of a r²SCAN trajectory in VASP, 15 runs (48 atoms): 1,155 to 5,391 s each on 16 vCPUs (AMD EPYC, Intel Xeon).", "single points in VASP (r²SCAN, r²SCAN+rVV10, PBEsol, RPBE), 2 runs (47 to 48 atoms): 111 to 379 s each on 16 vCPUs (AMD EPYC, Intel Xeon).", "single points of a free atom or molecule in VASP, in several spin states (r²SCAN, r²SCAN+rVV10, PBEsol, RPBE) (1 atoms): 277 s on 16 vCPUs (AMD EPYC).", "r²SCAN single point in VASP, with Bader's charges by critic2 (48 atoms): 126 s on 16 vCPUs (Intel Xeon).", "single points in VASP (r²SCAN, HSE06), 2 runs (47 to 48 atoms): 266 to 509 s each on 16 vCPUs (AMD EPYC, Intel Xeon).", "single points of a free atom or molecule in VASP, in several spin states (r²SCAN, HSE06) (1 atoms): 234 s on 16 vCPUs (AMD EPYC)."]}